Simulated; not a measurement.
{"property": "adsorption energy", "adsorbate": "Ru(EtCp)2", "adsorbate_name": "bis(ethylcyclopentadienyl)ruthenium", "adsorbate_formula": "C14H18Ru", "surface": "a free sheet of graphene", "series": ["Adsorption of compounds of Ru on a free sheet of graphene, changing the ligands", "Adsorption of Ru(EtCp)2 on layered materials, changing the material"], "definition": "The energy of the slab with one adsorbate, less those of the relaxed clean slab and the free adsorbate, so that a negative one means binding. It has no zero-point, thermal or spin–orbit term.", "method": "Plane-wave PAW DFT, with a dipole correction and Gaussian smearing of 0.2 eV, extrapolated to none. r²SCAN+rVV10 relaxed the slabs at a cutoff of 570 eV with a shifted 3×3 mesh. rev-vdW-DF2 and RPBE-D3 are self-consistent single points on those structures, at 510 eV. D3 is the dftd3 library's, with zero damping for RPBE. The free adsorbate is in a box, at Γ with 0.01 eV of smearing, relaxed from a conformer that the learned potential OrbMol chose. The DFT code's cutoffs are the middle of a smooth edge, and its single points have its search for lower electronic states. The slab's runs have no spin, and that with the adsorbate was tested for a magnetic state.", "slab": "The sheet has the bulk crystal's lattice, and one atom is held so that it can't drift. Its cell has 50 C, and one adsorbate on one side, which is 0.77 per nm².", "search": "The learned potential PET-MAD with D3 and another learned potential proposed poses from 240 starts and 48 further moves. DFT took a few steps in 12 trials, and went on to relax 4. The search was for the whole molecule, and didn't look for its reactions, whose products may lie much lower. A further search with PET-MAD, from 80 more starts, let the molecule's ligands slip on its metal, and DFT's trials include its best whole poses. Starts were put in contact, so a barrier may lie between the gas and a structure here.", "known_errors": "Against 9 measured energies of hydrocarbons, N₂ and CO on graphite or graphene, r²SCAN+rVV10 passed our check. It missed them by 0.01 eV on average (3% of their mean), and changes between like cases by 0.02 eV (7%). The other methods' errors in the energies were 6% in rev-vdW-DF2 and 6% in RPBE-D3. None of those adsorbates had Ru, so this case counts as unchecked. In 76 adsorptions of molecules on silicon and, less often, its oxide and nitride, mostly weak ones, the mean differences from our values corrected to CCSD(T) were 8% (0.05 eV) for r²SCAN+rVV10, 10% for rev-vdW-DF2, 12% for ωB97M-V, 15% for RPBE-D3 and 17% for HSE06-D3. In 70 random cases, two searches that were at least as thorough as this one differed by over 0.05 eV in five (by up to 1.2 eV, or about 50%), and in a sixth only one of them found a minimum with the molecule whole. So a lower structure is missed in a few per cent or more. In 25 cases, 1.3 to 2 times the area moved the energy by 0.02 eV on average (1%), and 0.19 at most. In 27 cases on nine crystalline faces, a slab half as thick again moved it by 0.01 eV on average (1%) and 0.08 at most, but on rutile TiO₂(110) the thickness moved it by up to 0.3 eV (12%).", "adsorption_energy_eV": {"r²SCAN+rVV10": -0.66, "rev-vdW-DF2": -0.63, "RPBE-D3": -0.66}, "agreement": "The 3 functionals agree on the sign. They span 0.03 eV, or 5% of r²SCAN+rVV10's value.", "log10_of_the_desorption_rate_per_s": {"about": "Only an estimate, which takes the binding energy for the barrier. Its prefactor of 1e16 per second is assumed, and could be off by two or three powers of ten. Each 0.1 eV of error in the energy is about another, and r²SCAN+rVV10 mostly binds too strongly, so the true rate is probably higher, and may lie outside the range. A reaction may come first.", "150 °C": {"r²SCAN+rVV10": 8, "range_over_the_functionals": [8, 8]}, "300 °C": {"r²SCAN+rVV10": 10, "range_over_the_functionals": [10, 10]}}, "in_r²SCAN+rVV10": {"geometry": {"about": "A bond here is a distance within 0.4 Å of the sum of two covalent radii, or 0.3 Å with H.", "binding": "No atom of it is within bonding distance of the surface, and it has no ordinary hydrogen bond.", "pair_that_comes_nearest_to_a_bond_ang": {"adsorbate H to surface C": 2.61}, "height_of_its_lowest_C_over_the_outermost_C_ang": 3.25, "largest_move_in_the_slab_but_for_H_ang": {"C": 0.07}, "shortest_distance_to_its_periodic_images_ang": 4.98}, "parts_of_the_energy_eV": {"straining_the_slab": 0.01, "straining_the_adsorbate": 0.02, "between_its_periodic_images_without_the_slab": -0.02, "joining_the_two_in_those_shapes": -0.67}, "rVV10's_term_within_the_whole_eV": -0.5, "bader_charges_e": {"net_on_the_adsorbate's_atoms": -0.01}, "dipole_of_the_free_adsorbate_debye": 0.55, "work_function_clean_and_covered_eV": [4.27, 4.13], "other_relaxed_structures": [{"binding": "No atom of it is within bonding distance of the surface, and it has no ordinary hydrogen bond.", "energy_from_the_same_zero_eV": -0.61}], "structure": {"about": "In Å, from the slab's nearest atom, with z along the outward normal.", "cell_ang": [[12.274, 0.0, 0.0], [-6.137, 10.629, 0.0], [0.0, 0.0, 24.0]], "adsorbate": ["Ru 2.01 1.31 4.45", "C 1.88 -0.55 5.57", "C 0.88 -0.56 4.55", "C -0.59 -0.75 4.73", "C -1.00 -2.21 4.52", "C 1.56 -0.48 3.30", "C 2.97 -0.43 3.54", "C 3.17 -0.47 4.95", "H 1.70 -0.60 6.64", "H -0.88 -0.42 5.74", "H -1.13 -0.12 4.02", "H -0.74 -2.54 3.51", "H -2.07 -2.35 4.66", "H -0.48 -2.87 5.23", "H 1.07 -0.48 2.34", "H 3.74 -0.37 2.79", "H 4.12 -0.44 5.46", "C 1.46 3.16 3.44", "C 0.70 3.06 4.65", "C -0.79 3.05 4.78", "C -1.51 2.81 3.46", "C 1.65 3.03 5.73", "C 2.97 3.13 5.18", "C 2.85 3.21 3.76", "H 1.04 3.21 2.45", "H -1.08 2.29 5.51", "H -1.11 4.01 5.20", "H -1.15 1.90 2.98", "H -1.33 3.64 2.76", "H -2.59 2.73 3.60", "H 1.40 2.96 6.78", "H 3.89 3.14 5.74", "H 3.66 3.29 3.06"], "nearest_atoms_of_the_slab": ["C 0.00 0.00 0.00", "C 1.23 0.71 -0.01", "C 0.00 2.83 0.00", "C 1.23 2.12 0.00", "C 0.00 -1.42 0.02", "C 2.46 0.00 0.01", "C 0.00 4.25 0.03", "C 2.46 2.83 0.03", "C 1.23 -2.13 0.03", "C 2.46 -1.42 0.02", "C 3.68 0.71 0.03", "C 2.46 4.25 0.04", "C -1.23 2.12 0.01", "C 1.23 4.96 0.04", "C 4.91 0.00 0.05", "C -2.46 4.25 0.04", "C -1.23 4.96 0.04", "C -2.46 2.83 0.03", "C 4.91 -1.42 0.06", "C -1.23 0.71 0.02", "C 3.68 2.12 0.04", "C 3.68 -2.13 0.04", "C 4.91 2.83 0.06", "C 4.91 4.25 0.07", "C 3.68 4.96 0.06", "C -1.23 -2.13 0.04", "C -1.23 -3.54 0.05", "C -2.46 0.00 0.04"]}}, "orbital_levels_from_the_vacuum_eV": {"about": "An empty level within 1.2 eV of the vacuum is left out.", "r²SCAN+rVV10": {"free_adsorbate": {"highest_filled": -4.68}}}, "runs_below": "They are those on the slab with its adsorbate, and any that ran out of memory. The references' had like inputs, and are left out with their warnings. The first steps were stopped after six on purpose, which the DFT code can call a failure.", "run_times": ["run in the DFT code that needed more memory: 72 s on 8 vCPUs (AMD EPYC).", "relaxations with a learned potential, and not DFT (83 atoms): 45 s on one shared H100.", "search for poses with the learned potential PET-MAD-S 1.6.0 and D3, 2 runs (83 atoms): 1,630 to 1,853 s each on 16 vCPUs (AMD EPYC).", "r²SCAN+rVV10 first steps from several poses in the DFT code, 3 runs (83 atoms): 461 to 1,360 s each on 8 vCPUs (AMD EPYC, Intel Xeon).", "r²SCAN+rVV10 relaxation, 3 runs (83 atoms): 43 to 172 s each on 8 vCPUs (AMD EPYC).", "r²SCAN+rVV10 single point, 4 runs (83 atoms): 98 to 321 s each on 8 vCPUs (AMD EPYC).", "rev-vdW-DF2 and RPBE single points (83 atoms): 135 s on 8 vCPUs (Intel Xeon)."]}